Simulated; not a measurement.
{"formula": "K2CaP4O12", "space_group": "I-4", "property": "refractive index and optical absorption", "method": {"name": "r²SCAN by independent particles, moved to HSE06's gap, without excitons, local fields, phonons or spin–orbit coupling", "program": "dft", "known_error": "In our tests on 54 crystals with direct gaps over 1.2 eV, it missed the refractive index measured below the gap by 3% on average, while Abbe numbers were about a quarter too high, and absorption near the edge was often only half the measured."}, "notes": ["The onsets share the error of HSE06's gap. In our tests on 19 crystals other than halides to which it gave over 6 eV, HSE06 missed the measured gap, mostly an edge of absorption, by 0.65 eV on average, and was usually too narrow.", "The remaining notes are on the crystal's structure and ground state.", "The gap in r²SCAN is typically 20 to 30% too narrow, by our tests."], "values": {"refractive_index_at_long_wavelengths": 1.56, "electronic_permittivity": 2.43, "refractive_index_at_589_nm": 1.57, "birefringence_at_long_wavelengths": 0.009, "birefringence_at_589_nm": 0.009, "abbe_number": 82, "onset_of_direct_absorption_at_1_per_μm_eV": 8.44, "onset_above_band_gap_eV": 0.72, "onset_of_direct_absorption_at_10_per_μm_eV": 9.39, "direct_absorption_at_589_nm_per_μm": 0, "efficiency_of_an_ideal_solar_cell_0.5_μm_thick_by_direct_absorption_percent": 0.0}, "structure": {"cell": {"a": 7.352, "c": 9.881}, "sites": [["K", "4e", 0, 0, 0.1726], ["Ca", "2c", 0, 0.5, 0.25], ["P", "8g", 0.1627, 0.2168, 0.5347], ["O", "8g", 0.0513, 0.8056, 0.5701], ["O", "8g", 0.1112, 0.6943, 0.0398], ["O", "8g", 0.1793, 0.7423, 0.3349]], "relaxed_in": "r²SCAN", "starting_structure": "a guess, made by putting other elements into another crystal's structure, and relaxing or resizing it with learned potentials"}, "ground_state": {"method": "r²SCAN", "program": "dft", "energy_above_hull_meV_per_atom": 0, "magnetic_order": "none"}, "notes_on_the_results": {"notes": ["Every transition is moved up by 1.11 eV, which makes the least direct gap 7.83 eV, as in HSE06. The band gap in HSE06 is 7.72 eV, and without phonons nothing is absorbed between the two.", "The transition across r²SCAN's least direct gap, at Γ, is weak: its Kane energy 2|p|²/m is 0.24 eV, as a mean over polarisations (0.36 across c and 0.00 along c). That is summed over the 3 transitions within about 0.03 eV of the lowest. The first transition at that point whose mean Kane energy is 1 eV or more lies 0.79 eV higher.", "Direct absorption that is under 1 per μm, but can still matter in a thick piece, begins at the least direct gap of 7.83 eV.", "Some polarisation reaches 1 per μm at 8.35 eV, and at 8.58 eV all of them do, a spread of 0.23 eV. By axis, it is first reached at 8.58 eV across c and 8.35 eV along c.", "Up to 15 eV, the mean ε₂, smoothed by 0.1 eV, has peaks of 3.5 at 11.2 eV and 2.4 at 13.1 eV."]}, "run_times": {"this_property": ["HSE06 single point with band energies (19 atoms, 3×3×3 k-mesh, bands at 4 k-points): 16 s on 16 vCPUs (AMD EPYC).", "r²SCAN single point with independent-particle optics (19 atoms, 4×4×4 k-mesh, 131 bands, k·p interpolation between the k-points): 53 s on 4 vCPUs (AMD EPYC).", "r²SCAN single point with independent-particle optics (19 atoms, 4×4×4 k-mesh, 1 k-point for the optics, 48 empty bands): 22 s on 4 vCPUs (AMD EPYC).", "Together these used 9.3 vCPU-minutes."]}}